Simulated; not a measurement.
{"formula": "Mn4GeSiC2", "space_group": "P-6m2", "property": "optical response and colour of a metal", "method": {"name": "r²SCAN", "program": "dft", "known_error": "In our tests on 21 metals, its reflectance near 633 nm missed the measured one by 4 percentage points in the median, but by 19 to 28 in copper, TiN and AuAl₂, and in an earlier test by 38 in VN."}, "notes": ["The spectrum is that of independent particles, without local fields or spin–orbit coupling. The free electrons' damping isn't calculated, but taken as 0.1 eV. The transitions between bands are smeared by 0.1 eV, and their lifetimes, which would smooth peaks and dips, are left out.", "A reflectance is a flat surface's at normal incidence, and the colour is that of its mirror reflection in daylight. They and ε are means over polarisations. The film is free-standing and has that mean ε, and the sunlight is AM1.5G. The sphere is far smaller than the wavelength, and a value for a range is a mean over photon energy.", "These are the figures of the magnetic order that is given, and can change much with that order. The plasma energy and colour can be far off if the moments are false.", "The remaining notes are on the crystal's structure and ground state.", "r²SCAN can give a metal moments that are too large, or that the real one lacks, and can choose the wrong order."], "caution": "Some of these results are doubtful; see the notes after them.", "values": {"unscreened_plasma_energy_of_free_electrons_eV": null, "polarisation_of_plasmon_and_onset": "none, as they are those of the mean ε", "lowest_plasmon_eV": null, "interband_onset_eV": null, "reflectance_percent": {"450 nm": 49, "550 nm": 52, "633 nm": 58, "650 nm": 58}, "permittivity_at_633_nm": {"ε1": 6.8, "ε2": 31}, "interband_ε2": {"0.5 eV": 13, "0.75 eV": 23, "1 eV": 36, "1.25 eV": 31, "1.5 eV": 33, "2 eV": 30, "3 eV": 19, "5 eV": 14}, "colour_CIELAB": {"L*": 78, "a*": 4, "b*": 4, "C*": 6}, "sunlight_absorbed_by_an_opaque_piece_percent": 45, "daylight_through_a_10_nm_film_percent": 20, "width_of_hyperbolic_range_eV": 0.0, "absorption_of_a_small_sphere_in_water_um2_per_um3": {"400 to 700 nm": 10, "700 to 1350 nm": 2.6}, "mean_interband_ε2_from_800_to_2500_nm": 29}, "structure": {"cell": {"a": 2.922, "c": 11.799}, "sites": [["Mn", "2g", 0, 0, 0.3423], ["Mn", "2h", "1/3", "2/3", 0.165], ["Ge", "1a", 0, 0, 0], ["Si", "1d", "1/3", "2/3", 0.5], ["C", "2i", "2/3", "1/3", 0.2525]], "relaxed_in": "r²SCAN", "starting_structure": "a calculated one from the Open Quantum Materials Database"}, "ground_state": {"method": "r²SCAN", "program": "dft", "energy_above_hull_meV_per_atom": 105, "magnetic_order": "antiferromagnetic"}, "notes_on_the_results": {"notes": ["In this method it is a semimetal, whose few free carriers depend on how the Fermi level is smeared. Their plasma energy comes out about 1.0 eV (1.0 across c and 1.1 along c), which is too rough to count as a value, and the plasmon gets none either.", "Up to 8 eV, the mean ε₂ of the transitions between bands has local peaks of 36 at 1.0 eV and 36 at 1.7 eV. It is already over 1 at 0.3 eV, the lowest energy that is looked at, so no onset is given.", "At 633 nm, depending on the polarisation, it reflects 59% across c and 55% along c, a contrast of 3 points by the unrounded values.", "The absorption of a small sphere of it in water has no strong, clear peak between 0.5 and 5 eV, but rises to 38 μm² per μm³ by 5 eV. The sphere's plasmon needs ε₁ near −3.5 and a small ε₂.", "From 3.79 eV to 4.42 eV, ε₁ is negative for one polarisation and positive for another, and that is the widest of several such stretches. But to count as hyperbolic it has to be larger in size than ε₂ in both, and no such range is 0.05 eV wide. Within that stretch it comes nearest at 4.08 eV, where ε is −2.8 + 15i across c and 4.4 + 13i along c."]}, "run_times": {"this_property": ["r²SCAN single point with independent-particle optics (8 atoms, 1,445 k-points, 93 bands, k·p interpolation between the k-points, spin-polarised): 59 s on 16 vCPUs (AMD EPYC)."]}}